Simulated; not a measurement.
{"formula": "Zr5CrSb2", "space_group": "I4/mcm", "property": "magnetic ground state among collinear orders", "method": {"name": "r²SCAN", "program": "dft", "known_error": "On metals of V to Ni other than oxides and halides in our tests, it told rightly whether a magnet has a net moment or is an antiferromagnet in 82 of 96, made strong magnets' net moments 14% too large on average, and gave moments to 13 of 22 that have no magnetic order. Its competing phases and elements may have used any of our builds. Put on one zero, their energies agreed within 0.13 meV per atom in nine of ten, but about one magnetic run in fifty ended in another state."}, "notes": ["The moments are spins alone, and a site's is that within a sphere whose radius is about 0.4 of its atom's shortest bond.", "The values with spin–orbit coupling rest on a further run, with no atom moved and the spins started along c. All the others leave it out.", "r²SCAN puts the magnetic metals Cr, Fe and Co too low in energy beside many of their compounds, so one that has been made can seem unstable, most of all where that element is among its competing phases.", "Plain r²SCAN's moments in the antiferromagnetic metals that we tested were about right where the measured ones are large, but 1 to 2 μB too high where those are about 2 μB or less. Plain r²SCAN also gives moments, small or large, to many metals that have no magnetic order."], "caution": "Some of these results are doubtful; see the notes after them.", "values": {"magnetic_order": "antiferromagnetic", "kind_of_order_is_decided_in_this_method": true, "net_moment_μB_per_formula_unit": 0.0, "site_moments_μB": {"Cr": [2.84, -2.84]}, "with_spin_orbit": {"sizes_of_spin_moments_μB": {"Cr": 2.82}}, "without_it_on_the_same_k_points": {"sizes_of_spin_moments_μB": {"Cr": 2.83}}, "list_of_orders": [{"order": "the ground state's order (spins opposed in all of the Cr–Cr pairs at 2.81 Å and all at 7.87 Å)", "energy_meV_per_magnetic_atom": -43}, {"order": "spins opposed in all of the Cr–Cr pairs at 2.81 Å and none at 7.87 Å", "energy_meV_per_magnetic_atom": -36}, {"order": "spins opposed in all of the Cr–Cr pairs at 2.81 Å and half at 7.87 Å", "energy_meV_per_magnetic_atom": -22}, {"order": "spins opposed in half of the Cr–Cr pairs at 2.81 Å and half at 7.87 Å", "energy_meV_per_magnetic_atom": -15.2}, {"order": "parallel spins", "energy_meV_per_magnetic_atom": 0}]}, "structure": {"cell": {"a": 11.163, "c": 5.559}, "sites": [["Zr", "4b", 0, 0.5, 0.25], ["Zr", "16k", 0.0762, 0.2099, 0], ["Cr", "4a", 0, 0, 0.25], ["Sb", "8h", 0.1622, 0.6622, 0]], "relaxed_in": "r²SCAN", "starting_structure": "a calculated one from the Materials Project"}, "ground_state": {"method": "r²SCAN", "program": "dft", "energy_above_hull_meV_per_atom": 33}, "notes_on_the_results": {"notes": ["By their coarse meshes of k-points, the list's energies can be several meV off.", "Spins are opposed in all of the Cr–Cr pairs at 2.78 Å. The spins form alternating (101) layers, 2.5 Å apart.", "This is the lowest state found from eight collinear starts. The list's distances and energies, per Cr, are from rougher runs with fewer k-points, on the structure relaxed from parallel spins. With the two compared states relaxed and with the full k-points, this state lies 79 meV per Cr below parallel spins. The list leaves out further states, from +2.2 up."]}}